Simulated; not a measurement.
{"formula": "Ba2FeSe3", "space_group": "Pnma", "property": "electric field gradients and quadrupole couplings", "method": {"name": "r²SCAN+rVV10", "program": "dft", "known_error": "In our tests on 74 crystals, none a known magnet or with a U, 83 quadrupole couplings lay typically 10% from the measured ones, but small ones can be far off, and in four salts with nearly degenerate d orbitals Fe's Mössbauer splittings were mostly 1.6 to 3 times too large."}, "notes": ["The gradients are for atoms at rest. Vzz is the tensor's principal value of largest size. A coupling is the size of eQVzz/h, for the isotope's tabulated quadrupole moment Q (Stone, IAEA, INDC(NDS)-0833, 2021). A site's number counts its element's sites in the structure's order.", "The gradients are those of the magnetic state, whose order, uneven filling of the orbitals or slight distortion can give a site a gradient or an asymmetry that the structure's symmetry forbids. Where it makes a site's atoms differ, the largest is given. An NQR line leaves out the hyperfine field of that order, which would split it.", "The remaining notes are on the crystal's structure and ground state.", "r²SCAN's large moments can open a gap in a chalcogenide or pnictide of Fe, Co or Ni that is really a metal, as FeSe is, though a real gap may also be over twice as wide.", "r²SCAN+rVV10 can choose the wrong magnetic order, or give one to a crystal that really has none."], "caution": "Some of these results are doubtful; see the notes after them.", "structure": {"cell": {"a": 12.573, "b": 4.394, "c": 12.773}, "sites": [["Ba", "4c", 0.0108, 0.25, 0.1754], ["Ba", "4c", 0.1758, 0.25, 0.5198], ["Fe", "4c", 0.2561, 0.25, 0.802], ["Se", "4c", 0.1327, 0.25, 0.9478], ["Se", "4c", 0.2733, 0.25, 0.2127], ["Se", "4c", 0.4419, 0.25, 0.8613]], "relaxed_in": "r²SCAN+rVV10", "starting_structure": "a calculated one from the Open Quantum Materials Database"}, "values": {"sites": {"Ba1": {"Vzz_1e21_V_per_m2": -5.47, "asymmetry": 0.76, "Vzz_axis": "at 43° to its shortest bond (to Se)", "isotope": "137Ba", "quadrupole_coupling_size_MHz": 31.2, "highest_NQR_line_MHz": 17.0}, "Ba2": {"Vzz_1e21_V_per_m2": -1.39, "asymmetry": 0.94, "Vzz_axis": "along b", "isotope": "137Ba", "quadrupole_coupling_size_MHz": 7.95, "highest_NQR_line_MHz": 4.53}, "Fe": {"Vzz_1e21_V_per_m2": -13.2, "asymmetry": 0.09}, "Se1": {"Vzz_1e21_V_per_m2": 6.13, "asymmetry": 0.11}, "Se2": {"Vzz_1e21_V_per_m2": 10.1, "asymmetry": 0.53}, "Se3": {"Vzz_1e21_V_per_m2": 6.55, "asymmetry": 0.3}}}, "ground_state": {"method": "r²SCAN+rVV10", "program": "dft", "energy_above_hull_meV_per_atom": 15, "magnetic_order": "antiferromagnetic"}, "notes_on_the_results": {"notes": ["Where the asymmetry is near 1, Vzz's sign and axis say little.", "The remaining notes are on the crystal's structure and ground state.", "An estimate puts this formula's other structure higher. It rests on a stored DFT result in the DFT code's r²SCAN, shifted by a fit to the scale of the DFT code's r²SCAN+rVV10. Only the shift depends on a structure that a learned potential relaxed."]}, "run_times": {"this_property": ["r²SCAN+rVV10 single point with electric field gradients (48 atoms, 36 k-points, spin-polarised): 3.9 min on 16 vCPUs (AMD EPYC)."]}}